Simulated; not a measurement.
{"formula": "Mn2VO3(PO4)", "space_group": "Cm", "property": "refractive index and optical absorption", "method": {"name": "r²SCAN+U by independent particles, moved to HSE06's gap, without excitons, local fields, phonons or spin–orbit coupling", "program": "dft", "known_error": "We have no test on magnets, and in our tests on 54 other crystals with direct gaps over 1.2 eV, it missed the refractive index measured below the gap by 3% on average."}, "notes": ["In a magnet one shift for all transitions is crude, and those within an ion's own shell, which colour many such crystals, are missing.", "The onsets share the error of HSE06's gap. In our tests on 44 magnetic insulators of 3d metals, HSE06 missed the measured gap, mostly an edge of absorption, by 0.7 eV on average, and was usually too wide.", "Coordinates of k are in the reciprocal axes of the conventional cell.", "The remaining notes are on the crystal's structure and ground state.", "In our tests on oxides of divalent Mn or Ni, the gap in r²SCAN with a U was mostly too narrow, by up to 1.8 eV.", "r²SCAN+U can choose the wrong magnetic order, or give one to a crystal that really has none."], "values": {"refractive_index_at_long_wavelengths": 2.05, "electronic_permittivity": 4.19, "refractive_index_at_589_nm": 2.21, "refractive_index_at_589_nm_by_polarisation": {"at 6° from a": 2.06, "along b": 2.28, "nearly perpendicular to the ab plane": 2.29}, "birefringence_at_long_wavelengths": 0.149, "birefringence_at_589_nm": 0.236, "abbe_number": null, "onset_of_direct_absorption_at_1_per_μm_eV": 2.6, "onset_above_band_gap_eV": 0.01, "onset_of_direct_absorption_at_10_per_μm_eV": 2.76, "direct_absorption_at_589_nm_per_μm": 0, "efficiency_of_an_ideal_solar_cell_0.5_μm_thick_by_direct_absorption_percent": 10.5}, "structure": {"cell": {"a": 6.581, "b": 8.641, "c": 4.781, "beta": 102.82}, "sites": [["Mn", "4b", 0, 0.1919, 0], ["V", "2a", 0.2712, 0, 0.5934], ["P", "2a", 0.7306, 0, 0.4071], ["O", "2a", 0.1245, 0, 0.2522], ["O", "2a", 0.5298, 0, 0.5276], ["O", "2a", 0.9106, 0, 0.6767], ["O", "4b", 0.2325, 0.3537, 0.2259], ["O", "4b", 0.2649, 0.1647, 0.7868]], "relaxed_in": "r²SCAN+U (U = 1.7 eV on Mn and 1 eV on V)", "starting_structure": "a calculated one from the Materials Project"}, "ground_state": {"method": "r²SCAN+U", "program": "dft", "energy_above_hull_meV_per_atom": 0, "magnetic_order": "ferromagnetic"}, "notes_on_the_results": {"notes": ["Every transition is moved up by 0.98 eV, which makes the least direct gap 2.59 eV, as in HSE06. That is also its band gap.", "The transition across r²SCAN+U's least direct gap, at the zone-boundary point k = (0, 0, 0.5), is weak: its Kane energy 2|p|²/m is 0.31 eV, as a mean over polarisations. No transition at that point up to 3.0 eV higher has a mean Kane energy of 1 eV.", "Some polarisation reaches 1 per μm at 2.59 eV, and at 2.71 eV all of them do, a spread of 0.12 eV. The first polarisation lies at 23° from c and the last along b, 90° apart.", "Up to 10 eV, the mean ε₂, smoothed, has 5 peaks, of which the lowest in energy and the most prominent are 3.4 at 2.9 eV, 3.3 at 5.4 eV, 2.8 at 7.0 eV and 3.7 at 9.2 eV.", "The mean index rises by 0.2993 from 656 to 486 nm, for an Abbe number of 4.1, which doesn't count, since the crystal absorbs at or near those wavelengths.", "Sunlight (AM1.5G) offers 5.2 mA/cm² above the band gap of 2.59 eV, of which a film 500 nm thick on a mirror, with no reflection at its front, absorbs 5.0. With only the radiative loss of a perfect absorber with that gap, a film's efficiency would be 10.5%."]}, "run_times": {"this_property": ["HSE06 single point with band energies (11 atoms, 75 k-points, bands at 8 k-points, spin-polarised): 55 s on 16 vCPUs (AMD EPYC).", "r²SCAN+U single point with independent-particle optics, 2 runs (11 atoms, 288 k-points, spin-polarised): 43 s (1 k-point for the optics, 31 empty bands) and 3.5 min (46 empty bands) on 16 vCPUs (AMD EPYC).", "Together these used 83 vCPU-minutes."]}}